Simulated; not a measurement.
{"material": "amorphous Si₂₃Sb₅S₆₂Te₁₀", "nominal_atomic_percent": {"S": 62.0, "Sb": 5.0, "Si": 23.0, "Te": 10.0}, "how_its_cells_were_made": "A learned potential (a NEP) cooled 6 melts of about 100 atoms (starting temperature 1200 K) at 0.7 K/ps, under 0.3 GPa, and another, PET-MAD, annealed them. VASP, in r²SCAN+rVV10 without spin, then relaxed each glass's atoms and volume at 0 K. The melts were cooled under a load, which was chosen to bring six trial glasses near their measured densities. So fast a quench leaves more disorder than a real glass has, and the composition may really crystallise or unmix.", "cell": "Number 2 of 6. One cell's values scatter about the glass's.", "atoms_in_the_cell": {"S": 63, "Sb": 6, "Si": 23, "Te": 10}, "structure": {"method": "A learned potential's quench, last relaxed in r²SCAN+rVV10 by our DFT code.", "cubic_cell_side_angstrom": 14.276, "positions_angstrom": {"S": [[5.01, 12.41, 1.49], [14.04, 9.13, 6.2], [12.84, 3.51, 0.73], [4.53, 11.81, 5.15], [7.71, 10.9, 0.6], [6.08, 1.37, 4.91], [6.95, 11.41, 9.45], [2.54, 4.12, 0.27], [9.32, 11.24, 4.28], [6.83, 5.44, 10.02], [9.76, 5.1, 0.1], [10.23, 1.63, 0.86], [13.05, 6.61, 8.32], [12.58, 8.53, 11.1], [3.15, 6.09, 4.73], [14.23, 5.43, 3.2], [13.99, 14.16, 1.33], [2.08, 3.72, 11.17], [3.66, 10.58, 8.5], [12.07, 9.48, 2.95], [7.66, 13.14, 6.86], [10.98, 11.99, 1.22], [4.6, 9.33, 13.97], [10.62, 0.68, 11.85], [13.67, 6.53, 13.68], [2.47, 7.37, 1.68], [1.31, 12.25, 12.65], [5.46, 9.16, 2.83], [7.41, 2.99, 1.69], [7.25, 6.91, 12.86], [9.68, 0.9, 5.18], [2.47, 6.3, 8.04], [13.31, 1.88, 4.23], [13.92, 1.62, 12.36], [9.64, 4.16, 12.49], [5.44, 6.08, 1.23], [10.78, 8.67, 14.0], [3.1, 0.92, 13.14], [12.35, 12.7, 4.49], [10.33, 4.41, 3.22], [12.91, 12.83, 10.29], [8.67, 8.55, 10.12], [1.69, 11.29, 3.01], [10.2, 5.7, 11.24], [2.71, 0.18, 3.52], [5.55, 7.04, 7.14], [6.77, 4.7, 4.78], [8.02, 13.84, 2.63], [3.3, 4.4, 3.52], [8.91, 5.85, 7.37], [10.61, 8.98, 7.35], [4.56, 12.42, 11.54], [5.44, 3.66, 12.64], [8.13, 7.87, 4.94], [7.56, 2.47, 7.56], [3.86, 6.43, 11.97], [1.65, 12.62, 6.34], [4.58, 13.67, 8.17], [4.31, 3.59, 7.08], [7.19, 0.11, 13.82], [11.58, 6.77, 5.18], [13.7, 10.07, 14.15], [2.01, 0.35, 10.13]], "Sb": [[0.27, 3.16, 2.42], [13.5, 13.59, 13.25], [12.28, 5.73, 1.61], [0.46, 5.83, 6.65], [1.96, 13.24, 1.45], [10.2, 12.75, 6.0]], "Si": [[5.71, 10.43, 1.14], [3.6, 12.14, 7.02], [12.78, 8.33, 13.23], [2.75, 13.54, 11.8], [8.21, 1.11, 1.17], [3.44, 5.47, 1.65], [6.16, 3.12, 6.09], [5.84, 5.61, 11.89], [3.98, 5.66, 6.69], [2.63, 12.53, 4.43], [11.85, 10.07, 0.93], [3.46, 4.45, 12.64], [7.73, 0.8, 6.19], [4.9, 12.03, 9.45], [7.25, 6.3, 6.09], [4.48, 7.98, 1.35], [7.04, 12.87, 1.04], [8.28, 6.64, 11.0], [1.65, 1.72, 11.76], [9.5, 3.53, 1.57], [11.21, 11.41, 3.31], [12.39, 7.94, 6.8], [9.79, 7.38, 6.17]], "Te": [[6.77, 9.66, 11.18], [13.94, 10.52, 8.25], [10.98, 11.41, 10.18], [0.91, 1.83, 5.7], [0.55, 9.09, 10.35], [11.45, 2.45, 6.63], [12.55, 0.04, 8.28], [9.18, 13.28, 11.18], [14.07, 3.32, 7.81], [10.52, 1.58, 9.25]]}}, "density": {"method": "The volume that VASP's r²SCAN+rVV10 gave after the learned potential's quench.", "known_error": "It was about 4% under the measured density in 32 chalcogenide glasses and films.", "g_per_cm3": 2.67}, "thermal_conductivity": {"method": "Calculated by the harmonic theory of Allen and Feldman, in r²SCAN+rVV10 without spin, by our plane-wave PAW DFT code. That relaxed the cell's atoms again at its volume, to 0.003 eV/Å, and found its force constants by perturbation theory, at 300 eV and Γ. They were interpolated to 4×4×4 wavevectors. The long-ranged forces of the Born charges are left out in this cell, where the filled and empty levels at that k-point, which may be a defect's, lie within 0.5 eV, and the levels there are smeared by 0.05 eV. A mode's diffusivity sums its couplings to the others by the heat flux, and we gave that sum's delta function a Gaussian's standard deviation of 0.65 meV, which is four spacings of the lower half of the modes. The modes have Bose–Einstein statistics, and the structure is frozen at every temperature. Anharmonicity, the long free paths of sound waves, any electrons' heat and a film's interfaces are left out.", "known_error": "It usually reads low, and it failed its check on changes. For about 35 chalcogenide glasses and films at room temperature, it gave a median of about 0.75 of the measured value, and 0.6 to 1.15 for eight in ten. Most bulk selenides read about 0.7, as did Ge₂Sb₂Te₅, the best-measured film, while one laboratory's films and two Te-rich glasses mostly read high. It followed the changes among bulk Ge–Ga–Se glasses, but among like tellurides it did worse than assuming none. Other temperatures are unchecked, and many such glasses soften or crystallise below 600 K.", "cautions": ["Some of these results are doubtful; see the notes after them."], "at_300_k_w_per_m_k": 0.187, "along_x_y_and_z_at_300_k_w_per_m_k": [0.155, 0.238, 0.169], "by_temperature_w_per_m_k": {"100 K": 0.152, "150 K": 0.168, "200 K": 0.178, "250 K": 0.183, "300 K": 0.187, "400 K": 0.192, "500 K": 0.194, "600 K": 0.196}, "notes_on_the_results": {"cautions": ["In this cell, some interpolated modes away from Γ are imaginary, and are left out."]}}, "run_times": ["r²SCAN+rVV10 relaxation, perturbation theory and Allen–Feldman sums in our DFT code (102 atoms): 580 s on 16 vCPUs (AMD EPYC)."]}